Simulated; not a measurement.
{"formula": "SrPd2Sb2", "space_group": "P2_1/m", "property": "Mössbauer parameters", "of": {"nucleus": "121Sb"}, "method": {"name": "r²SCAN", "program": "dft", "known_error": "In our tests its isomer shifts missed 16 measured ones by 0.5 mm/s on average, and its quadrupole couplings missed 83 measured ones of various elements, three of them Sb's, by 10% in the median."}, "notes": ["The parameters are for atoms at rest. Velocities are for the γ ray of 37.13 keV. The coupling is eQVzz, for the ground level's tabulated quadrupole moment Q of −543 mb (Stone, IAEA, INDC(NDS)-0833, 2021). A site's number counts its element's sites in the structure's order.", "The isomer shift is against InSb, from the density at the nucleus by a straight line that is fitted to the measured shifts of 16 sites. In our tests that line put InSb itself at +0.47 mm/s, and not at zero. How well it ranks similar crystals hasn't been tested.", "Spin–orbit coupling is left out, which can move the gradients at and beside Sb. In our tests it moved some heavy elements' by next to nothing, and Bi's in Bi₂Se₃ by over half."], "caution": "Some of these results are doubtful; see the notes after them.", "values": {"sites": {"Sb1": {"isomer_shift_mm_per_s": 1.33, "quadrupole_coupling_mm_per_s": -1.73, "Vzz_1e21_V_per_m2": 3.94, "asymmetry": 0.2, "Vzz_axis": "at 20° to its shortest bond (to Pd)"}, "Sb2": {"isomer_shift_mm_per_s": -0.86, "quadrupole_coupling_mm_per_s": 8.77, "Vzz_1e21_V_per_m2": -20.0, "asymmetry": 0.05, "Vzz_axis": "along c"}}, "mean_isomer_shift_mm_per_s": 0.23}, "structure": {"cell": {"a": 4.692, "b": 4.673, "c": 10.708, "beta": 90.86}, "sites": [["Sr", "2e", 0.2473, 0.25, 0.2416], ["Pd", "2e", 0.2494, 0.25, 0.6273], ["Pd", "2e", 0.7745, 0.25, 0.0002], ["Sb", "2e", 0.2647, 0.25, 0.8744], ["Sb", "2e", 0.7474, 0.25, 0.5005]], "relaxed_in": "r²SCAN", "starting_structure": "a calculated one from the Alexandria database"}, "ground_state": {"method": "r²SCAN", "program": "dft", "energy_above_hull_meV_per_atom": 0, "magnetic_order": "none"}, "notes_on_the_results": {"notes": ["At Sb1, a coarser mesh of k-points changes the quadrupole coupling by 0.12 mm/s.", "By Löwdin's projections, Sb1's valence shell holds 1.51 s and 3.57 p electrons, of which the p orbital along the axis of Vzz holds 1.15 electrons, and the two across it 1.21 each on average; Sb2's valence shell holds 1.63 s and 3.38 p electrons, of which the p orbital along the axis of Vzz holds 1.29 electrons, and the two across it 1.05 each on average. These counts move charge from anions to cations, so they compare only between sites with like neighbours, and to about 0.03 electron. In our tests such counts followed large changes of a gradient, but not always those of about 10%. In a few test crystals an s electron was worth about −19 mm/s of shift, and a p electron +1."]}, "run_times": {"this_property": ["r²SCAN single point with electric field gradients, 2 runs (10 atoms): 12 s (756 k-points) and 59 s (1,690 k-points) on 16 vCPUs.", "r²SCAN single point (10 atoms, 384 k-points): 25 s on 16 vCPUs (AMD EPYC).", "Together these used 26 vCPU-minutes."]}}